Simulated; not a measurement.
{"formula": "CuZn2AsO6", "space_group": "C2/c", "property": "relaxed structure and formation energy", "method": {"name": "r²SCAN", "program": "dft", "known_error": "On oxides and halides in our tests, it missed measured formation enthalpies by 0.07 eV per atom and volumes by 1% on average. Its competing phases and elements may have used any of our builds. Put on one zero, their energies agreed within 0.13 meV per atom in nine of ten, but about one magnetic run in fifty ended in another state."}, "notes": ["A learned potential took the relaxation's first steps, and DFT finished it. No distortion of lower symmetry was looked for, except any that an order of spins or orbitals brings, so the crystal may be unstable against one.", "The hull is built from a list of measured and predicted phases of these elements, in the same method. Most of those were relaxed by a learned potential and then loosely by DFT, which in a few left the potential's cell as it was.", "In our tests the cohesive energies of 22 transition metals missed by 0.4 eV per atom on average, and a compound carries its elements' errors in proportion.", "A label such as O1 counts that element's sites, in the structure's order.", "The formation energy is relative to fcc Cu, hcp Zn, black As (not its usual form) and O₂ molecules.", "Our list of phases has no other structure of this formula, so none was compared.", "The gap of an oxide of Zn, Cd, In or tetravalent Sn in r²SCAN is often half the real one."], "values": {"formation_energy_eV_per_atom": -1.271, "energy_above_hull_meV_per_atom": 49, "cohesive_energy_eV_per_atom": 3.95, "band_gap_eV": 0.78, "gap_is_direct": false, "least_direct_gap_eV": 0.85, "density_g_per_cm3": 5.81, "volume_Å3_per_atom": 10.45, "magnetic_order": "none", "dimensions_of_bonding": 3, "is_polar": false, "nearest_neighbours_Å": {"As–O": 1.77, "Cu–O": 1.86, "Zn–O": 1.93}, "neighbours": {"Cu": "6 O (4 at 1.86 and 2 at 2.31 Å) [CuO₆ octahedron, uneven bonds, angles 75 to 105°]", "Zn": "4 O (1 at 1.93, 1 at 1.96 and 2 at 1.97 Å) [ZnO₄ tetrahedron, angles 96 to 123°]", "As": "6 O (2 at 1.77, 2 at 1.87 and 2 at 1.89 Å) [AsO₆ octahedron, angles 81 to 99°]", "O1": "1 Cu at 1.86 Å, 1 As at 1.89 Å and 1 Zn at 1.93 Å", "O2": "2 Cu at 1.86 and 2.31 Å, 1 As at 1.87 Å and 1 Zn at 1.97 Å", "O3": "1 As at 1.77 Å and 2 Zn at 1.96 and 1.97 Å"}, "shortest_distances_of_other_pairs_Å": {"Cu–Cu": 3.02, "Cu–Zn": 3.14, "Zn–Zn": 3.14}, "lowest_mixture_of_other_formulas": [{"formula": "Zn3(AsO4)2", "space_group": "P2_1/c", "share_of_atoms": 0.65, "formation_energy_eV_per_atom": -1.529, "structure_is_from": "the Materials Project"}, {"formula": "Cu2ZnO4", "space_group": "Fd-3m", "share_of_atoms": 0.35, "formation_energy_eV_per_atom": -0.931, "structure_is_from": "the Materials Project"}], "energy_above_that_mixture_meV_per_atom": 49}, "structure": {"cell": {"a": 9.384, "b": 8.365, "c": 5.327, "beta": 92.25}, "sites": [["Cu", "4e", 0, 0.0856, 0.25], ["Zn", "8f", 0.1814, 0.4002, 0.2879], ["As", "4e", 0, 0.7456, 0.25], ["O", "8f", 0.0942, 0.2402, 0.0693], ["O", "8f", 0.1113, 0.0844, 0.6441], ["O", "8f", 0.1281, 0.3919, 0.6427]], "relaxed_in": "r²SCAN", "before_relaxation": {"source": "a calculated one from the Alexandria database", "space_group": "C2/c", "cell": {"a": 9.525, "b": 8.512, "c": 5.414, "beta": 92.33}, "sites": [["Cu", "4e", 0, 0.0854, 0.25], ["Zn", "8f", 0.1806, 0.4003, 0.2884], ["As", "4e", 0, 0.7456, 0.25], ["O", "8f", 0.0946, 0.2398, 0.0696], ["O", "8f", 0.1114, 0.085, 0.6441], ["O", "8f", 0.1286, 0.3923, 0.6427]]}}, "notes_on_the_results": {"notes": ["Through its 6 O, Cu shares edges with 2 Cu and 3 As, and corners with 6 Zn. Through its 4 O, Zn shares corners with 3 Cu, 2 Zn (Zn–O–Zn 106°) and 4 As. Through its 6 O, As shares edges with 3 Cu, and corners with 8 Zn.", "No lower state came from starting with parallel or opposed spins.", "The band gap is indirect, from a point near k = (0.94, 0, 0.12) to the zone-boundary point k = (0.5, 0.5, 0). The least direct gap lies at a point near k = (0.24, 0.44, −0.03). Here k is in the reciprocal axes of the conventional cell."]}, "run_times": {"relaxation_and_ground_state": ["The learned potential PET-MAD, first guess at the structure, which DFT may not use (20 atoms): 16 s on 4 vCPUs (AMD EPYC).", "r²SCAN single point, 2 runs (20 atoms): 12 s (90 k-points, light settings) and 23 s (48 k-points, spin-polarised) on 4 vCPUs (AMD EPYC).", "r²SCAN single point, 3 runs (20 atoms): from 10 s (192 k-points) to 12 s (90 k-points, spin-polarised, light settings) on 16 vCPUs (AMD EPYC), summing to 32 s.", "r²SCAN relaxation (20 atoms, 90 k-points, 6 steps): 12 s on 16 vCPUs (AMD EPYC).", "r²SCAN single point with band energies, 2 runs (20 atoms, 120 k-points): 10 s (bands at 37 k-points) and 20 s (bands at 205 k-points) on 16 vCPUs (AMD EPYC).", "Together these used 23 vCPU-minutes."]}}